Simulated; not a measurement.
{"formula": "K3CrNp3S8", "space_group": "R-3m", "property": "relaxed structure and formation energy", "method": {"name": "r²SCAN+rVV10", "program": "dft", "known_error": "On compounds of Pa to Cm in our tests, with or without rVV10, it missed over 50 measured formation enthalpies by 0.07 to 0.08 eV per atom and 147 volumes by 2.2% on average."}, "notes": ["A learned potential took the relaxation's first steps, and DFT finished it. No distortion of lower symmetry was looked for, except any that an order of spins or orbitals brings, so the crystal may be unstable against one.", "The values with spin–orbit coupling rest on a further run, with no atom moved and the spins started along c. All the others leave it out. With Pa to Cm we haven't tested the coupling's effect on the formation energy against measurement, and it can differ much between functionals and between programs.", "The hull is built from a list of measured and predicted phases of these elements, in the same method. Most of those were relaxed by a learned potential and then loosely by DFT, which in a few left the potential's cell as it was.", "In our tests the cohesive energies of 22 transition metals missed by 0.4 eV per atom on average, and a compound carries its elements' errors in proportion.", "In our tests the cohesive energies of Th to Cm missed by up to 1 eV per atom.", "The states at the Fermi level are averaged over about 0.1 eV.", "A label such as S1 counts that element's sites, in the structure's order.", "The formation energy is relative to bcc K, antiferromagnetic bcc Cr, α-Np and orthorhombic S₈.", "Our list of phases has no other structure of this formula, so none was compared.", "A partly filled 5f shell has several states in r²SCAN, and a calculation can end in one that is up to 0.1 eV per atom above the lowest, with another gap and another ranking of the magnetic orders.", "The moments on neptunium are the spins alone, without the orbital moment, which opposes the spin and is usually as large or larger. The real moments on neptunium, and their order, may be quite different, or they may vanish.", "Neptunium has no stable isotope, so this crystal is radioactive.", "r²SCAN puts the filled 5f levels of neptunium too high and the empty ones too low, which can close a gap, and then makes its magnetic order unreliable.", "Without a U, r²SCAN+rVV10 can turn an insulating sulfide or selenide with moments into a metal, as r²SCAN did GaV₄S₈ in our tests, though most such metals had no gap in HSE06 either.", "r²SCAN+rVV10 can give a metal moments that are too large, or that the real one lacks, and can choose the wrong order."], "caution": "Some of these results are doubtful; see the notes after them.", "structure": {"cell": {"a": 7.896, "c": 22.254}, "sites": [["K", "9d", 0.5, 0, 0.5], ["Cr", "3a", 0, 0, 0], ["Np", "9e", 0.5, 0, 0], ["S", "6c", 0, 0, 0.2633], ["S", "18h", 0.1539, 0.8461, 0.0634]], "relaxed_in": "r²SCAN+rVV10", "before_relaxation": {"source": "a calculated one from the Alexandria database", "space_group": "R-3m", "cell": {"a": 7.883, "c": 22.47}, "sites": [["K", "9d", 0.5, 0, 0.5], ["Cr", "3a", 0, 0, 0], ["Np", "9e", 0.5, 0, 0], ["S", "6c", 0, 0, 0.2654], ["S", "18h", 0.1566, 0.8434, 0.062]]}}, "values": {"formation_energy_eV_per_atom": -1.715, "energy_above_hull_meV_per_atom": 54, "cohesive_energy_eV_per_atom": 4.77, "band_gap_eV": 0.0, "states_at_fermi_level_per_eV_per_atom": 0.18, "unenhanced_sommerfeld_coefficient_mJ_per_K2_per_mol_of_atoms": 0.42, "density_g_per_cm3": 4.71, "volume_Å3_per_atom": 26.7, "magnetic_order": "ferromagnetic", "kind_of_order_is_decided_in_this_method": false, "net_moment_μB_per_formula_unit": 14.0, "formation_energy_with_spin_orbit_eV_per_atom": -1.693, "band_gap_with_spin_orbit_eV": 0.0, "states_at_fermi_level_with_spin_orbit_per_eV_per_atom": 0.17, "dimensions_of_bonding": 3, "is_polar": false, "nearest_neighbours_Å": {"Cr–S": 2.53, "Np–S": 2.76, "K–S": 3.13}, "neighbours": {"K": "6 S (2 at 3.13 and 4 at 3.18 Å)", "Cr": "6 S at 2.53 Å [CrS₆ octahedron]", "Np": "6 S at 2.76 Å [NpS₆ octahedron, angles 79 to 101°]", "S1": "3 Np at 2.76 Å and 3 K at 3.13 Å", "S2": "1 Cr at 2.53 Å, 2 Np at 2.76 Å and 2 K at 3.18 Å"}, "shortest_distances_of_other_pairs_Å": {"K–K": 3.95, "Cr–Np": 3.95, "Np–Np": 3.95}, "lowest_mixture_of_other_formulas": [{"formula": "KNpS2", "space_group": "R-3m", "share_of_atoms": 0.356, "formation_energy_eV_per_atom": -1.941, "structure_is_from": "Alexandria"}, {"formula": "K2NpS3", "space_group": "C2/m", "share_of_atoms": 0.267, "formation_energy_eV_per_atom": -1.769, "structure_is_from": "Alexandria"}, {"formula": "KCr3S5", "space_group": "C2/m", "share_of_atoms": 0.2, "formation_energy_eV_per_atom": -1.195, "structure_is_from": "the Materials Project"}, {"formula": "Np3S5", "space_group": "Pnma", "share_of_atoms": 0.178, "formation_energy_eV_per_atom": -2.07, "structure_is_from": "the Materials Project"}], "energy_above_that_mixture_meV_per_atom": 54}, "notes_on_the_results": {"notes": ["Through its 6 S, Cr shares edges with 6 Np. Through its 6 S, Np shares edges with 2 Cr and 4 Np. That count leaves out K.", "The magnetic order is undecided, since the lowest states are too close to rank with confidence.", "The Cr ions lie on a symmetry axis and, by a rough count from the net moment, may have their d level partly filled, and no run started from a Jahn–Teller distortion that alternates from ion to ion. So r²SCAN+rVV10 could have missed a gap that needs such a distortion, or an order of the orbitals or charges."]}, "run_times": {"relaxation_and_ground_state": ["The learned potential PET-OMat, first guess at the structure, which DFT may not use (15 atoms): 9 s on 4 vCPUs (AMD EPYC).", "r²SCAN+rVV10 single point (15 atoms, 25 k-points, spin-polarised): 1.9 min on 4 vCPUs (Intel Xeon).", "r²SCAN+rVV10 single point, 14 runs (spin-polarised): from 44 s (15 atoms, 5×5×5 k-mesh, light settings) to 16 min (60 atoms, 64 k-points, light settings) on 16 vCPUs (Intel Xeon), summing to 43 min.", "r²SCAN+rVV10 relaxation (15 atoms, 100 k-points, spin-polarised, 6 steps): 4.9 min on 16 vCPUs (Intel Xeon).", "r²SCAN+rVV10 single point with band energies, 2 runs (15 atoms, 400 k-points, spin-polarised): 2.2 min (bands at 7 k-points) and 2.9 min (bands at 90 k-points) on 16 vCPUs (Intel Xeon).", "r²SCAN+rVV10 single point with density of states (15 atoms, 4×4×4 k-mesh, 8×8×8 k-mesh for the density of states, spin-polarised): 65 s on 16 vCPUs (Intel Xeon).", "r²SCAN+rVV10+SOC single point with density of states (15 atoms, 4×4×4 k-mesh, 8×8×8 k-mesh for the density of states): 12 min on 16 vCPUs (Intel Xeon).", "Together these used 18 vCPU-hours."]}}